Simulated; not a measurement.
{"formula": "Sr3Pd8Pt", "space_group": "R-3m", "property": "Bader charges", "method": {"name": "r²SCAN, with Bader's analysis of the density", "program": "our DFT code", "known_error": "In our tests on over 100 crystals, our DFT code's and VASP's mean charges of an element differed by 0.01 e in the median, and by about 0.3 e at most, in perchlorates, where our DFT code's match a calculation with all the electrons."}, "notes": ["Sites are numbered by element in the order of the structure's list, and are given only where an element's atoms differ by 0.05 e or more.", "A Bader charge is not an oxidation state: in a salt it's usually smaller, and in an alloy it also counts how the atoms share the space.", "Our own script averages the atoms' charges, and gives any maximum of the density on a bond between two like atoms of a non-metal or metalloid to those atoms.", "Electrons between the atoms, as in an electride, count as an atom's unless the density has a maximum there.", "The values leave out spin–orbit coupling."], "values": {"mean_charges_e": {"Sr": 1.38, "Pd": -0.41, "Pt": -0.86}, "charges_of_unlike_sites_e": {"Sr1": 1.43, "Sr2": 1.35, "Pd1": -0.33, "Pd2": -0.44}, "mean_basin_volumes_Å3": {"Sr": 17.5, "Pd": 19.5, "Pt": 22.9}}, "structure": {"cell": {"a": 5.466, "c": 26.858}, "sites": [["Sr", "3a", 0, 0, 0], ["Sr", "6c", 0, 0, 0.1402], ["Pd", "6c", 0, 0, 0.3322], ["Pd", "18h", 0.1663, 0.8337, 0.2499], ["Pt", "3b", 0, 0, 0.5]], "relaxed_in": "r²SCAN", "starting_structure": "a calculated one from the Open Quantum Materials Database"}, "ground_state": {"method": "r²SCAN", "program": "our DFT code", "energy_above_hull_meV_per_atom": 0, "magnetic_order": "none"}, "run_times": {"this_property": ["Our DFT code, r²SCAN single point with Bader charges (12 atoms, 500 k-points): 38 s on 4 vCPUs (AMD EPYC)."]}}